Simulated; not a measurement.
{"formula": "Rb2ZrF6", "space_group": "P-3m1", "property": "the optical frequencies, with the atoms that move in each", "method": {"name": "lattice dynamics at Γ, starting from the crystal as relaxed in HSE06+D3", "program": "our DFT code", "run_in": "HSE06+D3", "as_run": ["Our DFT code calculated the vibrations at Γ by perturbation theory in HSE06+D3, for the relaxed crystal."], "in_general": "The harmonic frequencies at the zone centre of the primitive cell are calculated in the ground state's own method and magnetic order, for a metal or an insulator. They leave out the longitudinal shift, anharmonicity and the rest of the zone, so they can't show that a crystal is stable. Against 15 or more crystals' measurements, r²SCAN's and HSE06's highest frequency was typically 2 or 3% off, more if soft. Our DFT code gives the force constants, or VASP the forces on displaced atoms, from which our own scripts take them. The scripts impose the crystal's symmetry and the acoustic sum rule, and find the modes."}, "notes": ["Our DFT code calculated the vibrations at Γ by perturbation theory in HSE06+D3, for the relaxed crystal."], "values": {"lowest_optical_vibration_at_Γ_in_cm⁻¹": 37, "highest_vibration_at_Γ_without_the_longitudinal_shift_in_cm⁻¹": 589}, "structure": {"cell": {"a": 6.098, "c": 4.749}, "sites": [["Rb", "2d", "1/3", "2/3", 0.3044], ["Zr", "1a", 0, 0, 0], ["F", "6i", 0.1592, 0.8408, 0.7698]], "relaxed_in": "HSE06+D3", "starting_structure": "a measured one from the Crystallography Open Database"}, "notes_on_the_results": {"notes": ["Optical vibrations at Γ in cm⁻¹, each with the element that has the largest share of its kinetic energy: 37 (100% F), 74 (100% Rb), 76 (×2, 86% F), 86 (54% Rb), 88 (×2, 86% Rb), 91 (×2, 53% Rb), 147 (×2, 100% F), 153 (100% F), 167 (64% F), 220 (×2, 65% F), 234 (×2, 100% F), 255 (100% F), 468 (×2, 100% F), 495 (77% F), 504 (×2, 70% F), 589 (100% F). In a polar crystal these are the transverse frequencies.", "Each element's frequency in cm⁻¹, if one of its atoms moved in every primitive cell, all in step, with the other atoms held, as a root mean square over sites and directions: Rb 77, Zr 291 and F 305. The root mean square of all the frequencies at Γ, with the three acoustic ones as zero, is 270 cm⁻¹."]}, "run_times": {"this_calculation": ["Our DFT code, HSE06+D3 DFPT Γ-point phonons with their ground state (9 atoms, 80 k-points): 4.8 min on 16 vCPUs (AMD EPYC)."]}}